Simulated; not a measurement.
{"formula": "Cu2ZnSiTe2Se2", "space_group": "C2", "property": "band gap", "method": {"name": "HSE06, without phonons or spin–orbit coupling, but for the values that name the coupling", "program": "dft", "known_error": "In our tests on 80 compounds of Cu or Ag, HSE06 missed the measured gap by 0.35 eV on average, and was usually too narrow."}, "notes": ["The change that spin–orbit coupling makes to the gap is from HSE06 made self-consistent with it."], "values": {"band_gap_eV": 1.36, "gap_type": "direct", "valence_top_at": "Γ", "conduction_bottom_at": "Γ", "least_direct_gap_eV": 1.36, "band_gap_with_spin_orbit_eV": 1.21, "least_direct_gap_with_spin_orbit_eV": 1.21}, "structure": {"cell": {"a": 12.779, "b": 5.76, "c": 5.737, "beta": 115.88}, "sites": [["Cu", "4c", 0.2498, 0, 0.2779], ["Zn", "2a", 0, 0.4869, 0], ["Si", "2b", 0, 0.0264, 0.5], ["Te", "4c", 0.1314, 0.7658, 0.8697], ["Se", "4c", 0.1234, 0.2446, 0.3836]], "relaxed_in": "r²SCAN", "starting_structure": "a calculated one from the Open Quantum Materials Database"}, "ground_state": {"method": "r²SCAN", "program": "dft", "energy_above_hull_meV_per_atom": 37, "band_gap_eV": 0.72, "band_gap_with_spin_orbit_eV": 0.62, "magnetic_order": "none"}, "run_times": {"this_property": ["HSE06 single point with band energies (8 atoms, 75 k-points, bands at 2 k-points): 37 s on 16 vCPUs (AMD EPYC).", "HSE06 single point (8 atoms, 16 k-points): 12 s on 16 vCPUs (AMD EPYC).", "HSE06+SOC single point (8 atoms, 16 k-points): 50 s on 16 vCPUs (AMD EPYC).", "Together these used 26 vCPU-minutes."]}}